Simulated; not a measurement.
{"formula": "La8P3Se4S", "space_group": "R-3m", "property": "plasma frequency and Fermi velocity", "method": {"name": "r²SCAN+rVV10", "program": "The DFT code and BoltzTraP2 26.3.1", "known_error": "In our tests on 28 metals, its plasma frequencies missed the measured ones by 13% in the median and were mostly too high, most of all in the magnets Fe and FeSn, at 1.7 and 2.6 times the measured."}, "notes": ["BoltzTraP2 interpolated the bands from 8672 irreducible k-points. The sums over the Fermi surface are at 300 K, without spin–orbit coupling. The plasma frequency is Drude's, unscreened. All electrons are taken to have one mean free path λ, which isn't calculated. Correlations that make electrons heavier are left out."], "structure": {"cell": {"a": 8.504, "c": 21.128}, "sites": [["La", "6c", 0, 0, 0.2446], ["La", "18h", 0.1654, 0.8346, 0.0887], ["P", "9d", 0.5, 0, 0.5], ["Se", "3a", 0, 0, 0], ["Se", "9e", 0.5, 0, 0], ["S", "3b", 0, 0, 0.5]], "relaxed_in": "r²SCAN+rVV10", "starting_structure": "a calculated one from the Alexandria database"}, "values": {"plasma_frequency_eV": 3.59, "rms_fermi_velocity_1e5_m_per_s": 5.84, "resistivity_times_mean_free_path_1e-16_ohm_m2": 23.5, "lowest_plasma_frequency_eV": 3.27, "highest_plasma_frequency_eV": 3.75, "resistivity_times_mean_free_path_along_best_axis_1e-16_ohm_m2": 22.0, "resistivity_times_mean_free_path_along_worst_axis_1e-16_ohm_m2": 27.4}, "ground_state": {"method": "r²SCAN+rVV10", "program": "dft", "energy_above_hull_meV_per_atom": 0, "magnetic_order": "none"}, "notes_on_the_results": {"notes": ["The plasma frequency is 3.75 eV in the ab plane and 3.27 along c, with a root mean square of 3.59. On their own k-mesh, these sums have 0.40 states per eV and atom at the Fermi level.", "The resistivity times λ is 22.0 × 10⁻¹⁶ Ω m² in the ab plane and 27.4 along c, with a harmonic mean of 23.5."]}, "run_times": {"this_property": ["r²SCAN+rVV10 single point with band energies, 21 runs (16 atoms, 5×5×5 k-mesh): from 20 s (bands at 146 k-points) to 3.7 min (bands at 1,239 k-points) on 16 vCPUs, summing to 36 min.", "BoltzTraP2, band interpolation and Boltzmann transport, 6 runs (16 atoms, 6 bands): from 3 s (65 irreducible k-points) to 56 s (3,009 irreducible k-points) on 4 vCPUs, summing to 83 s.", "BoltzTraP2, band interpolation and Boltzmann transport (16 atoms, 6 bands, 8,672 irreducible k-points): 4.2 min on 32 vCPUs (Intel Xeon).", "Together these used 12 vCPU-hours."]}}